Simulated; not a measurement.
{"material": "amorphous SiO₂/largely crystalline HfO₂ with an oxide layer of 50% Ac and 50% P", "family": "dipole layers between amorphous silica and largely crystalline hafnia", "design": {"dopant": "P", "codopant": "Ac", "share": 50}, "added_cations_1e14_per_cm2": {"Ac": 3.63, "P": 3.63}, "method": "Learned potentials made this structure. NEP89 quenched the two films, and PET-MAD relaxed them, and then, with every mass set to 25 u, melted the middle of the stack at 5000 K, held it at 3200 K for 4.5 ps, cooled it to 1400 K in 9 ps and then to 100 K, and relaxed it. r²SCAN at 500 eV (PAW, Γ point, dipole correction) then relaxed it for up to 12 steps, towards 0.12 eV/Å. Atoms tagged 0 stayed where the potentials put them, and those tagged 2 moved as one body. The undoped stacks' and crystalline oxides' values were calculated beforehand in the DFT code, with the same PAW files. A threshold shift is the vacuum step of a blank, which is the same stack with a layer of HfO₂, less this stack's. In trials with P alone, no chain of bonds joined the silica to the hafnia in 3 of 16 cells. The shift of such a cell is that of two separate faces with the oxide between them, and not of a bonded gate stack.", "check_against_measurements": "This method missed its check: for six elements, differences between mean shifts were 0.32 V off, where 0.25 was allowed and predicting no change gives 0.44. That supports a large change's direction, and not its size. The other quantities are unchecked. No measured shift was compared for Ac. No measured shift was compared for P.", "limits": "There is no silicon channel, gate metal or fixed charge, and the layer was put at the interface by hand. The potentials have no explicit long-range electrostatics. PET-MAD's energies favour large dipoles more than r²SCAN's do, so it probably exaggerates differences between layers. The slab's free faces can set its gap. The melt's height is fixed by an assumed volume for each oxide, which the added thickness mostly repeats.", "note": "This is one small glass. Its step scatters from glass to glass by 0.6 to 1.2 V, depending on the layer, so only the mean of many is a prediction. A state's shares are as the DFT code divides it among the atoms, and another division would give other shares.", "zero_of_the_shifts": "The blank only adds HfO₂ to HfO₂, which should shift nothing, yet its vacuum step lies 0.26 ± 0.05 V from that of the stack with no layer, for an unknown cause. So the zero of these shifts is unsure by about that much, and those from the blank were mostly more negative than the measured ones.", "threshold_shift_of_all_cells_V": {"mean": -0.328, "standard_error": 0.091, "cells": 127, "mean_from_the_stack_with_no_layer": -0.067}, "r2SCAN": {"vacuum_step_hafnia_less_silica_eV": -1.932, "slab_gap_eV": 3.393, "highest_filled_state_shares": {"Si": 0.01, "O": 0.93, "Hf": 0.03, "Ac": 0.03, "P": 0.0}, "lowest_empty_state_shares": {"Si": 0.0, "O": 0.4, "Hf": 0.6, "Ac": 0.0, "P": 0.0}, "threshold_shift_V": 0.406, "largest_force_left_eV_per_angstrom": 0.076, "dopants": {"Ac": {"effective_coordination_number": 4.65, "oxygen_bond_angstrom": 2.453, "share_of_its_oxygens_on_Si": 0.33, "share_of_its_oxygens_on_Hf": 0.33}, "P": {"effective_coordination_number": 3.88, "oxygen_bond_angstrom": 1.535, "share_of_its_oxygens_on_Si": 0.07, "share_of_its_oxygens_on_Hf": 0.6}}, "Si_O_Si_bridges": 45, "oxygens_on_one_Si": 6, "O_O_bonds": 0}, "structure_from_the_learned_potentials": {"cell_angstrom": [10.5, 10.5, 30.0], "elements": "Si Si O O Si O Si O Si Si O O O O O O Si O O Si O O Si O O O O O Si O O O O Si O O Si Si O O Si O Si Si O O Si Si O O O O O O Si O O O O O O O Si O O Si O Si Si O O Si O O O Hf Hf O Hf Hf O Hf Hf O O O O O O Hf O O O O O O O O O Hf Hf O O O Hf Hf O O O Hf O O O O Hf O Hf O O Hf Hf O Hf Hf Hf Hf O O O O O Hf O Hf O O O O O Hf O O O Hf O Ac Ac O O P O O Ac O O O Ac P P P O O O O O O O O", "tags": "101011110001111000100001101100000001100111100011101010011100011000010001112212221112122122111221222121121112122221211122121121211122221121211122111111111111111111111111", "positions_angstrom": [[0.855, 3.869, 11.674], [3.743, 7.962, 6.05], [9.49, 7.56, 12.555], [6.683, 7.696, 7.945], [9.389, 6.042, 11.817], [1.192, 7.777, 9.39], [5.943, 8.368, 11.007], [2.71, 5.614, 9.112], [7.82, 4.75, 7.103], [2.595, 2.684, 7.38], [5.491, 1.182, 6.217], [2.937, 1.091, 12.578], [4.761, 7.444, 14.338], [5.809, 0.837, 12.604], [5.986, 9.687, 10.071], [7.615, 5.301, 8.622], [2.109, 6.927, 8.36], [10.08, 1.79, 8.216], [6.071, 6.919, 10.285], [6.416, 6.373, 8.83], [4.412, 10.348, 8.179], [3.906, 3.559, 7.699], [4.159, 0.345, 6.642], [7.24, 8.428, 11.917], [4.571, 8.282, 11.858], [9.396, 4.462, 6.94], [4.711, 3.085, 12.478], [4.39, 1.272, 10.466], [6.806, 7.455, 6.334], [1.114, 6.364, 7.228], [6.284, 1.548, 8.713], [2.072, 2.208, 8.816], [2.573, 7.153, 5.198], [4.028, 4.717, 8.82], [5.128, 5.672, 8.167], [0.13, 3.359, 10.277], [10.05, 7.856, 9.46], [6.64, 1.864, 7.148], [7.368, 5.939, 6.078], [2.444, 3.962, 11.485], [1.287, 1.116, 12.384], [8.296, 4.947, 12.262], [8.788, 8.884, 11.84], [9.496, 8.738, 6.406], [3.752, 9.564, 5.75], [1.523, 3.654, 6.706], [4.452, 1.478, 12.093], [0.622, 1.997, 9.497], [4.654, 4.233, 10.219], [0.493, 5.216, 5.01], [0.33, 5.3, 12.132], [6.892, 3.44, 6.871], [0.631, 2.614, 12.709], [9.544, 8.254, 7.967], [1.056, 6.641, 5.636], [9.475, 6.513, 10.204], [9.489, 9.07, 10.382], [0.847, 0.945, 10.76], [3.296, 7.754, 7.615], [2.926, 1.389, 6.489], [8.011, 1.134, 6.75], [8.77, 10.361, 12.484], [3.991, 4.301, 11.691], [10.473, 7.84, 5.453], [5.292, 7.533, 5.718], [9.605, 1.288, 6.722], [10.063, 10.273, 6.34], [5.26, 0.454, 9.392], [0.107, 3.94, 6.002], [7.954, 8.522, 5.863], [10.096, 2.412, 5.614], [3.939, 7.211, 12.907], [3.159, 7.214, 20.337], [5.537, 3.802, 19.147], [1.912, 4.093, 23.173], [8.631, 0.592, 24.554], [4.326, 4.322, 17.588], [4.63, 7.598, 22.979], [3.385, 0.595, 24.564], [6.046, 2.344, 23.454], [7.108, 7.617, 20.104], [1.861, 2.774, 19.306], [9.778, 0.742, 20.818], [9.882, 4.097, 22.968], [0.58, 5.804, 21.347], [9.881, 0.595, 22.972], [4.681, 2.348, 24.93], [8.338, 5.409, 20.997], [4.63, 0.598, 22.976], [0.798, 5.845, 23.454], [9.011, 5.744, 16.508], [8.666, 9.519, 20.705], [1.27, 6.448, 17.536], [9.879, 7.596, 22.969], [1.911, 7.596, 23.174], [8.539, 2.452, 20.864], [9.929, 2.347, 24.928], [7.489, 9.346, 24.978], [7.488, 5.84, 24.983], [9.915, 7.241, 17.226], [6.045, 9.345, 23.456], [0.974, 0.673, 19.38], [8.158, 2.231, 14.16], [2.238, 2.345, 24.99], [8.911, 7.286, 20.956], [9.846, 4.171, 20.91], [10.41, 8.541, 15.73], [2.239, 9.345, 24.989], [0.804, 9.621, 21.211], [3.383, 7.595, 24.566], [7.16, 0.594, 23.163], [4.631, 4.102, 22.979], [1.91, 0.595, 23.176], [2.931, 2.904, 17.664], [0.798, 2.344, 23.458], [2.916, 4.625, 19.708], [7.33, 9.366, 19.089], [5.516, 5.738, 21.328], [9.93, 9.341, 24.929], [8.634, 7.591, 24.555], [1.541, 6.381, 19.462], [7.487, 2.342, 24.977], [4.624, 0.659, 20.889], [5.0, 7.571, 20.736], [0.797, 9.344, 23.457], [7.009, 2.415, 19.589], [7.161, 4.095, 23.164], [6.03, 0.692, 19.396], [0.576, 2.372, 21.302], [5.796, 2.424, 21.33], [7.157, 7.592, 23.17], [3.383, 4.094, 24.565], [9.929, 5.842, 24.926], [8.634, 4.092, 24.553], [0.41, 4.115, 19.208], [8.63, 0.832, 18.946], [4.68, 5.845, 24.94], [8.422, 8.656, 17.716], [2.237, 5.845, 24.985], [4.441, 4.061, 20.903], [5.516, 4.16, 16.158], [9.998, 7.042, 19.363], [4.682, 9.347, 24.935], [6.043, 5.842, 23.462], [8.033, 2.901, 17.828], [7.754, 2.127, 12.042], [1.983, 9.04, 14.943], [2.447, 7.552, 13.281], [3.336, 2.26, 20.648], [6.184, 7.728, 14.927], [0.784, 0.08, 13.497], [1.42, 8.697, 18.913], [7.695, 4.429, 15.201], [6.578, 9.155, 14.779], [4.234, 5.693, 12.441], [3.096, 10.069, 20.192], [8.758, 10.282, 14.904], [8.559, 1.467, 17.467], [4.674, 7.762, 17.42], [1.621, 9.809, 19.88], [4.179, 6.363, 17.821], [5.617, 9.416, 21.358], [5.931, 7.457, 16.502], [7.143, 6.691, 14.469], [5.264, 8.459, 18.677], [3.672, 8.612, 16.723], [9.853, 1.393, 16.727], [7.432, 0.678, 16.827]]}, "structure_after_r2SCAN": {"cell_angstrom": [10.5, 10.5, 30.0], "elements": "Si Si O O Si O Si O Si Si O O O O O O Si O O Si O O Si O O O O O Si O O O O Si O O Si Si O O Si O Si Si O O Si Si O O O O O O Si O O O O O O O Si O O Si O Si Si O O Si O O O Hf Hf O Hf Hf O Hf Hf O O O O O O Hf O O O O O O O O O Hf Hf O O O Hf Hf O O O Hf O O O O Hf O Hf O O Hf Hf O Hf Hf Hf Hf O O O O O Hf O Hf O O O O O Hf O O O Hf O Ac Ac O O P O O Ac O O O Ac P P P O O O O O O O O", "tags": "101011110001111000100001101100000001100111100011101010011100011000010001112212221112122122111221222121121112122221211122121121211122221121211122111111111111111111111111", "positions_angstrom": [[0.898, 4.012, 11.635], [3.743, 7.962, 6.05], [9.56, 7.712, 12.567], [6.683, 7.696, 7.945], [9.421, 6.198, 11.859], [1.197, 7.793, 9.382], [6.003, 8.393, 10.981], [2.704, 5.608, 9.097], [7.82, 4.75, 7.103], [2.595, 2.684, 7.38], [5.491, 1.182, 6.217], [2.899, 1.158, 12.561], [4.879, 7.805, 14.34], [5.714, 0.81, 12.63], [6.01, 9.7, 10.033], [7.615, 5.301, 8.622], [2.109, 6.927, 8.36], [10.08, 1.79, 8.216], [6.125, 6.925, 10.29], [6.416, 6.373, 8.83], [4.412, 10.348, 8.179], [3.906, 3.559, 7.699], [4.159, 0.345, 6.642], [7.304, 8.498, 11.869], [4.621, 8.295, 11.808], [9.396, 4.462, 6.94], [4.728, 3.105, 12.449], [4.372, 1.29, 10.443], [6.806, 7.455, 6.334], [1.114, 6.364, 7.228], [6.284, 1.548, 8.713], [2.072, 2.208, 8.816], [2.573, 7.153, 5.198], [4.028, 4.717, 8.82], [5.128, 5.672, 8.167], [0.218, 3.482, 10.219], [10.055, 7.921, 9.475], [6.64, 1.864, 7.148], [7.368, 5.939, 6.078], [2.494, 4.135, 11.54], [1.25, 1.251, 12.366], [8.352, 5.138, 12.419], [8.836, 9.02, 11.852], [9.496, 8.738, 6.406], [3.752, 9.564, 5.75], [1.523, 3.654, 6.706], [4.419, 1.506, 12.07], [0.617, 2.064, 9.491], [4.669, 4.302, 10.237], [0.493, 5.216, 5.01], [0.365, 5.437, 12.088], [6.892, 3.44, 6.871], [0.657, 2.764, 12.672], [9.544, 8.254, 7.967], [1.056, 6.641, 5.636], [9.436, 6.607, 10.23], [9.538, 9.168, 10.378], [0.806, 1.031, 10.764], [3.296, 7.754, 7.615], [2.926, 1.389, 6.489], [8.011, 1.134, 6.75], [8.786, 10.492, 12.492], [4.055, 4.393, 11.736], [10.473, 7.84, 5.453], [5.292, 7.533, 5.718], [9.605, 1.288, 6.722], [10.063, 10.273, 6.34], [5.258, 0.462, 9.39], [0.107, 3.94, 6.002], [7.954, 8.522, 5.863], [10.096, 2.412, 5.614], [4.069, 7.276, 12.947], [3.545, 7.932, 20.437], [5.825, 4.498, 19.229], [2.224, 4.798, 23.268], [8.943, 1.296, 24.65], [4.604, 4.972, 17.636], [4.942, 8.302, 23.074], [3.697, 1.299, 24.659], [6.358, 3.048, 23.549], [7.444, 8.335, 20.149], [2.162, 3.459, 19.426], [10.076, 1.445, 20.884], [10.194, 4.801, 23.064], [0.963, 6.451, 21.448], [10.193, 1.299, 23.067], [4.993, 3.052, 25.026], [8.667, 6.152, 21.156], [4.942, 1.302, 23.072], [1.11, 6.549, 23.549], [9.336, 6.22, 16.552], [8.999, 10.222, 20.728], [1.645, 6.971, 17.676], [10.191, 8.3, 23.064], [2.223, 8.3, 23.269], [8.852, 3.161, 20.903], [10.241, 3.051, 25.024], [7.801, 10.05, 25.073], [7.8, 6.544, 25.078], [10.266, 7.689, 17.278], [6.357, 10.049, 23.551], [1.276, 1.337, 19.477], [8.18, 2.409, 14.242], [2.55, 3.049, 25.085], [9.228, 8.024, 21.004], [10.151, 4.887, 21.0], [10.786, 8.927, 15.794], [2.551, 10.049, 25.084], [1.123, 10.311, 21.328], [3.695, 8.299, 24.661], [7.472, 1.298, 23.258], [4.943, 4.806, 23.074], [2.222, 1.299, 23.271], [3.216, 3.548, 17.796], [1.11, 3.048, 23.553], [3.167, 5.303, 19.861], [7.698, 10.051, 18.988], [5.842, 6.439, 21.425], [10.242, 10.045, 25.024], [8.946, 8.295, 24.65], [1.916, 7.107, 19.582], [7.799, 3.046, 25.072], [4.946, 1.358, 20.981], [5.393, 8.278, 20.781], [1.109, 10.048, 23.552], [7.29, 3.115, 19.648], [7.473, 4.799, 23.259], [6.338, 1.402, 19.508], [0.886, 3.067, 21.422], [6.122, 3.135, 21.429], [7.469, 8.296, 23.266], [3.695, 4.798, 24.66], [10.241, 6.546, 25.021], [8.946, 4.796, 24.648], [0.621, 4.676, 19.278], [8.97, 1.518, 19.001], [4.992, 6.549, 25.036], [8.813, 9.145, 17.779], [2.549, 6.549, 25.08], [4.752, 4.773, 20.985], [5.753, 4.721, 16.225], [10.347, 7.658, 19.468], [4.994, 10.051, 25.03], [6.355, 6.546, 23.557], [8.056, 3.366, 17.72], [7.64, 2.23, 12.143], [2.334, 9.341, 14.809], [2.575, 7.571, 13.328], [3.667, 2.959, 20.764], [6.346, 8.064, 14.878], [0.761, 0.259, 13.515], [1.746, 9.352, 19.06], [8.043, 4.777, 15.192], [6.841, 9.444, 14.645], [4.416, 5.732, 12.559], [3.407, 10.776, 20.296], [9.048, 10.595, 14.967], [8.711, 1.967, 17.485], [4.98, 8.375, 17.453], [1.939, 10.488, 19.996], [4.498, 7.009, 17.984], [5.918, 10.113, 21.473], [6.158, 7.962, 16.487], [7.199, 6.927, 14.467], [5.644, 9.129, 18.647], [3.951, 9.193, 16.76], [9.93, 1.98, 16.639], [7.648, 0.938, 17.093]]}, "run_times": ["melt and quench of 2 cells with the learned potential PET-MAD, 64 runs (168 atoms): 2,144 to 7,727 s each on 4 vCPUs (AMD EPYC, Intel Xeon).", "r²SCAN relaxation, 127 runs (168 atoms): 392 to 2,006 s each on 16 vCPUs (AMD EPYC, Intel Xeon).", "HSE06 single point, 4 runs (168 atoms): 931 to 1,715 s each on 16 vCPUs (AMD EPYC, Intel Xeon)."]}